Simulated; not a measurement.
{"formula": "HfVTe4", "space_group": "P2/m", "property": "magnetic ground state among collinear orders", "method": {"name": "r²SCAN+rVV10", "program": "dft", "known_error": "On metals of V to Ni other than oxides and halides in our tests, it told rightly whether a magnet has a net moment or is an antiferromagnet in 82 of 96, made strong magnets' net moments 14% too large on average, and gave moments to 13 of 22 that have no magnetic order. Its competing phases and elements may have used any of our builds. Put on one zero, their energies agreed within 0.13 meV per atom in nine of ten, but about one magnetic run in fifty ended in another state."}, "notes": ["The moments are spins alone, and a site's is that within a sphere whose radius is about 0.4 of its atom's shortest bond.", "A label such as Te1 counts that element's sites, in the structure's order.", "The values with spin–orbit coupling rest on a further run, with no atom moved and the spins started along c. All the others leave it out.", "The polarisation is averaged over about 0.1 eV.", "Moments that are too large can reverse the polarisation's sign, as they do in iron.", "In our tests, without rVV10, r²SCAN made most magnetic metals' net moments too large, a few by over half. A weak moment can be several times too large, and even a large one may not be real."], "caution": "Some of these results are doubtful; see the notes after them.", "structure": {"cell": {"a": 6.611, "b": 3.795, "c": 7.282, "beta": 107.13}, "sites": [["Hf", "1a", 0, 0, 0], ["V", "1e", 0.5, 0.5, 0], ["Te", "2m", 0.2649, 0, 0.7538], ["Te", "2n", 0.2574, 0.5, 0.2559]], "relaxed_in": "r²SCAN+rVV10", "starting_structure": "a calculated one from the Alexandria database"}, "values": {"magnetic_order": "ferromagnetic", "kind_of_order_is_decided_in_this_method": false, "net_moment_μB_per_formula_unit": 1.5, "magnetisation_T": 0.1, "site_moments_μB": {"V": 1.74, "Te1": -0.11, "Te2": -0.05}, "spin_polarisation_at_fermi_level_percent": 51, "with_spin_orbit": {"sizes_of_spin_moments_μB": {"V": 1.78}, "net_spin_moment_μB_per_formula_unit": 1.58}, "without_it_on_the_same_k_points": {"sizes_of_spin_moments_μB": {"V": 1.74}, "net_spin_moment_μB_per_formula_unit": 1.49}, "list_of_orders": [{"order": "parallel spins", "energy_meV_per_magnetic_atom": 0}, {"order": "spins opposed in none of the V–V pairs at 3.80 Å, none at 6.60 Å and half at 7.29 Å", "energy_meV_per_magnetic_atom": 1.5}, {"order": "spins opposed in none of the V–V pairs at 3.80 Å, none at 6.60 Å and all at 7.29 Å", "energy_meV_per_magnetic_atom": 2.5}, {"order": "spins opposed in none of the V–V pairs at 3.80 Å, all at 6.60 Å and none at 7.29 Å", "energy_meV_per_magnetic_atom": 55}, {"order": "spins opposed in all of the V–V pairs at 3.80 Å, none at 6.60 Å and none at 7.29 Å", "energy_meV_per_magnetic_atom": 62}]}, "ground_state": {"method": "r²SCAN+rVV10", "program": "dft", "energy_above_hull_meV_per_atom": 79}, "notes_on_the_results": {"notes": ["By their coarse meshes of k-points, the list's energies can be several meV off.", "The magnetic order is undecided, since the lowest states are too close to rank with confidence. One of them has opposed spins and no net moment, and the values are for another.", "This is the lowest state found from ten collinear starts. The list's distances and energies, per V, are from rougher runs with fewer k-points, on the structure relaxed from parallel spins. With the two compared states relaxed and with the full k-points, the best other state of short period (spins opposed in none of the pairs at 3.80 Å, none at 6.60 Å and all at 7.29 Å) lies 2.4 meV per V higher. An order that turns over less often, as with two layers up and two down, or unevenly, as with one spin in four, lies closer to parallel spins, at +0.9 meV per V with the full k-points, but isn't counted as the best other state. The list leaves out further states, from +59 up."]}}